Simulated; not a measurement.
{"conductor": "WC (WC type)", "boundary": "(11-24) twin boundary", "disorientation_deg": 78, "series": ["The resistance of grain boundaries in WC (WC type): twins by 180° on planes through [1-100]", "The resistance of grain boundaries in WC (WC type): twins by 180° about the boundary's normal", "The resistance of the (11-24) twin boundary in WC type conductors"], "method": "Landauer transmission at zero bias between two semi-infinite perfect crystals, from plane-wave PAW DFT in our DFT code, in r²SCAN, PBEsol, LAK (the meta-GGA of Lebeda, Aschebrock and Kümmel) and PBEsol+SOC (with spin–orbit coupling), all on one structure. The junction's potential comes from a slab of 216 atoms, with about 25 Å or more of each crystal, k-points that span 57 Å or more, Fermi–Dirac occupations at 300 K and no search for lower electronic states. Each crystal's potential comes from a bulk run of its own. The plane waves fade out smoothly around 390 eV in r²SCAN, 390 eV in PBEsol, 570 eV in LAK and 390 eV in PBEsol+SOC. The conductance per area, G, is averaged over the electrons' energies at 300 K, with the atoms at rest, and is summed over 1,348 inequivalent k-points in r²SCAN, which the program refined. With G₁ and G₂ the perfect crystals' ballistic conductances, the specific resistance is 1/G − (1/G₁ + 1/G₂)/2, a formula that takes the arriving electrons' directions to be randomised. 1 fΩ m² is 10⁻¹⁵ Ω m². In r²SCAN, PBEsol, LAK and PBEsol+SOC we left out the program's second self-consistent run, at 300 K and on refined k-points.", "structure_found_by": "The clean boundary is flat, ordered and at 0 K. 1,514 trials on interatomic potentials, ranked by the learned potential PET-MAD, proposed its forms, at the crystal's own composition. r²SCAN relaxed the best in a periodic bicrystal, whose boundaries are about 13 Å apart, and this is the lowest that ended soundly, or the simplest that ties with it. It was then set between two perfect crystals at r²SCAN's lattice, which were held at the offset of that bicrystal's grains, and r²SCAN relaxed the 19 Å between them again, in a slab with about 7 Å or more of each.", "tests": "On 15 ordered grain boundaries in 11 conductors, 25 Å of each crystal in the slab changed the resistance by at most 0.5%. Relaxing a region about 10 Å thicker around each of those boundaries changed its resistance by at most 2%. As a second code, SIESTA with TBtrans repeated 200 of our smaller ordered boundaries in PBEsol, on the same structures and by the same formula. Of those, 95 had a guest, and 183 were drawn at random. It gave no result on 2 more. Our DFT code's whole resistance differed from SIESTA's by a median 1.3%, and by at most 20%.", "lab_check": "We found no usable measurement of the resistance of a boundary or fault in such a compound. On elemental metals' clean boundaries this method missed its lab check, as in earlier studies, since real polycrystals resisted up to several times as much.", "doubts": ["Some of these results are doubtful; see the notes after them."], "results": {"r²SCAN": {"specific_resistance_fOhm_m2": 8.25, "conductance_per_fOhm_m2": 0.08195, "perfect_crystal's_ballistic_conductance_per_fOhm_m2": 0.253, "percent_of_channels_reflected": 67.6, "program's_estimate_of_the_k_sum's_error_in_the_conductance_percent": 0.7}, "PBEsol": {"specific_resistance_fOhm_m2": 7.44, "conductance_per_fOhm_m2": 0.09092, "perfect_crystal's_ballistic_conductance_per_fOhm_m2": 0.281, "percent_of_channels_reflected": 67.6, "program's_estimate_of_the_k_sum's_error_in_the_conductance_percent": 0.8}, "LAK": {"specific_resistance_fOhm_m2": 9.66, "conductance_per_fOhm_m2": 0.06861, "perfect_crystal's_ballistic_conductance_per_fOhm_m2": 0.204, "percent_of_channels_reflected": 66.3, "program's_estimate_of_the_k_sum's_error_in_the_conductance_percent": 1.0}, "PBEsol+SOC": {"specific_resistance_fOhm_m2": 8.23, "conductance_per_fOhm_m2": 0.08252, "perfect_crystal's_ballistic_conductance_per_fOhm_m2": 0.257, "percent_of_channels_reflected": 67.9, "program's_estimate_of_the_k_sum's_error_in_the_conductance_percent": 0.8}}, "range_across_methods_as_percent_of_their_mean": 26.5, "resistivity_that_one_such_boundary_across_a_line_every_10_nm_would_add_uOhm_cm": {"r²SCAN": 82.5, "PBEsol": 74.4, "LAK": 96.6, "PBEsol+SOC": 82.3}, "copper_calculated_likewise": {"boundary": "Σ5 (210)[001] symmetric tilt boundary", "specific_resistance_fOhm_m2": {"r²SCAN": 0.142, "PBEsol": 0.14, "LAK": 0.146}, "this_boundary's_over_that": {"r²SCAN": 58, "PBEsol": 53, "LAK": 66}}, "the_boundary": {"about": "In r²SCAN, for the clean boundary in the periodic bicrystal. A bond joins unlike atoms within 2.75 Å. An atom is disturbed if its neighbours lie, as a root mean square, over a tenth of the shortest bond from their places in either grain.", "lattice_constants_A": [2.913, 2.913, 2.836], "energy_J_m2": 3.775, "excess_volume_A3_per_A2": 0.11, "repeat's_area_A2": 32.7, "the_boundary's_plane_is": "no mirror or glide plane", "disturbed_atoms_per_nm2": 55.1, "net_bonds_missing_per_nm2": 6.1, "shortest_distances_A": {"bicrystal": {"C–C": 1.46, "C–W": 2.11, "W–W": 2.64}, "bulk": {"C–C": 2.84, "C–W": 2.2, "W–W": 2.84}}}, "its_electrons": {"method": "r²SCAN", "percent_reflected_at_0.15_eV_below_the_Fermi_level_at_it_and_0.15_eV_above": [76, 67, 59], "least_and_most_Bader_charge_e": {"between_the_crystals": {"C": [-1.5, -1.04], "W": [1.16, 1.5]}, "in_the_lower_crystal": {"C": -1.49, "W": 1.49}}}, "structure": {"repeat_in_the_plane_A": [[5.0449, 0.0, 0.0], [0.0, 6.4789, 0.0]], "lower_crystal": {"fills_the_heights_below_A": 3.241, "vectors_A": [[5.0449, 0.0, 0.0], [0.0, 6.4789, 0.0], [-2.5224, 1.3094, 0.6374]], "atoms_A": [["W", 2.472, 4.204, 6.109], ["C", 1.631, 4.893, 8.021]]}, "atoms_between_A": [["C", 4.155, 2.206, 3.561], ["W", 2.473, 5.446, 3.559], ["C", 1.632, 3.514, 4.199], ["W", 4.995, 0.276, 4.197], ["C", 4.154, 4.824, 4.836], ["W", 2.473, 1.585, 4.833], ["C", 1.633, 6.132, 5.475], ["W", 4.997, 2.894, 5.471], ["C", 4.154, 0.965, 6.112], ["W", 2.472, 4.203, 6.11], ["W", 4.992, 5.512, 6.743], ["C", 1.636, 2.274, 6.755], ["W", 2.471, 0.341, 7.379], ["C", 4.157, 3.581, 7.392], ["C", 1.628, 4.88, 8.026], ["W", 4.993, 1.654, 8.025], ["C", 4.147, 6.198, 8.653], ["W", 2.477, 2.959, 8.67], ["W", 4.996, 4.275, 9.29], ["C", 1.633, 1.04, 9.294], ["W", 2.443, 5.592, 9.931], ["C", 4.168, 2.333, 9.951], ["W", 5.036, 0.425, 10.55], ["C", 1.62, 3.625, 10.597], ["C", 4.097, 5.016, 11.155], ["W", 2.557, 1.689, 11.245], ["C", 1.681, 6.346, 11.868], ["W", 4.957, 3.205, 11.885], ["W", 2.522, 4.182, 12.464], ["C", 4.338, 5.495, 12.512], ["C", 3.23, 2.255, 13.2], ["W", 0.0, 0.943, 13.247], ["W", 2.61, 6.444, 13.826], ["C", 0.841, 3.107, 13.843], ["W", 5.01, 4.928, 14.466], ["C", 3.47, 1.776, 14.556], ["C", 0.902, 0.385, 15.114], ["W", 2.531, 3.664, 15.162], ["C", 3.399, 5.572, 15.761], ["W", 0.079, 2.352, 15.78], ["C", 0.889, 4.279, 16.417], ["W", 2.571, 1.035, 16.422], ["W", 0.045, 6.199, 17.042], ["C", 3.421, 2.959, 17.059], ["W", 2.574, 4.893, 17.686], ["C", 0.894, 1.641, 17.685], ["C", 3.411, 0.342, 18.319], ["W", 0.052, 3.58, 18.332], ["C", 0.886, 5.513, 18.956], ["W", 2.575, 2.272, 18.969], ["C", 3.413, 4.204, 19.599], ["W", 0.05, 0.963, 19.602], ["C", 0.89, 2.893, 20.236], ["W", 2.571, 6.134, 20.24], ["C", 3.413, 1.584, 20.875], ["W", 0.049, 4.825, 20.878], ["C", 0.891, 0.275, 21.513], ["W", 2.573, 3.515, 21.514], ["C", 3.412, 5.446, 22.151], ["W", 0.049, 2.206, 22.153]], "upper_crystal": {"fills_the_heights_above_A": 22.471, "vectors_A": [[-5.0449, 0.0, 0.0], [0.0, -6.4789, 0.0], [2.5224, -1.3094, 0.6374]], "atoms_A": [["W", 2.573, 2.274, 18.965], ["C", 3.413, 1.586, 20.877]]}}, "notes_on_the_results": {"doubts": ["Few or none of the search's random starts led straight to this form, so a lower one may well exist."]}, "run_times": ["r²SCAN relaxation between two leads, in our DFT code (104 atoms): 98 s on 32 vCPUs (AMD EPYC).", "r²SCAN transmission in our DFT code (216 atoms): 2,724 s on 32 vCPUs (AMD EPYC).", "PBEsol transmission in our DFT code (216 atoms): 3,450 s on 32 vCPUs (AMD EPYC 9755).", "LAK transmission in our DFT code (216 atoms): 3,754 s on 32 vCPUs (AMD EPYC).", "PBEsol+SOC transmission in our DFT code (216 atoms): 1,597 s on one H100."]}